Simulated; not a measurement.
{"formula": "Sr2GaTaO6", "space_group": "I4/m", "property": "band gap", "method": {"name": "HSE06, without phonons or spin–orbit coupling, but for the values that name the coupling", "program": "dft", "known_error": "In our tests on 35 oxides of early transition metals to which it gave over 4 eV, HSE06's gap was always wider than the measured one, mostly an edge of absorption, by 1.0 eV on average."}, "notes": ["The change that spin–orbit coupling makes to the gap is from HSE06 made self-consistent with it."], "structure": {"cell": {"a": 5.561, "c": 7.927}, "sites": [["Sr", "4d", 0, 0.5, 0.25], ["Ga", "2a", 0, 0, 0], ["Ta", "2b", 0, 0, 0.5], ["O", "4e", 0, 0, 0.2502], ["O", "8h", 0.2222, 0.2777, 0]], "relaxed_in": "r²SCAN", "starting_structure": "a measured one from the Crystallography Open Database"}, "values": {"band_gap_eV": 5.69, "gap_type": "direct", "valence_top_at": "Γ", "conduction_bottom_at": "Γ", "least_direct_gap_eV": 5.69, "band_gap_with_spin_orbit_eV": 5.59, "least_direct_gap_with_spin_orbit_eV": 5.59}, "ground_state": {"method": "r²SCAN", "program": "dft", "energy_above_hull_meV_per_atom": 0, "band_gap_eV": 4.61, "band_gap_with_spin_orbit_eV": 4.5, "magnetic_order": "none"}, "run_times": {"this_property": ["HSE06 single point with band energies (10 atoms, 4×4×4 k-mesh, bands at 3 k-points): 15 s on 16 vCPUs (AMD EPYC).", "HSE06 single point (10 atoms, 3×3×3 k-mesh): 12 s on 16 vCPUs (AMD EPYC).", "HSE06+SOC single point (10 atoms, 3×3×3 k-mesh): 22 s on 16 vCPUs (AMD EPYC).", "Together these used 13 vCPU-minutes."]}}